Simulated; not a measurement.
{"formula": "Ba2Cu2SeSF2", "space_group": "P4mm", "property": "Raman spectrum", "method": {"name": "harmonic modes at Γ, from force constants, Born charges and Raman tensors by perturbation theory in r²SCAN, with Placzek's formula for a powder's areas at 532 nm and 300 K, off resonance", "program": "The DFT code, with our own scripts for the modes, their symmetries and their areas", "known_error": "In our tests on 40 insulators, half of 110 measured Raman lines were met within 1.4%, and nine in ten within 7%; the line of largest area was the one that is measured strongest in 8 of 10 crystals (whose spectra we took from memory), and no efficiency was set against a measured one."}, "notes": ["Strongest means of largest area. Widths aren't calculated, and a narrow line may stand taller.", "Only a few kinds of bond are examined in naming a mode's motion, so it may also stretch others.", "Copper's filled 3d levels lie too high in r²SCAN, which often makes the gap far too narrow, so the electrons' response may be several times too large.", "Stability away from Γ wasn't calculated.", "The remaining notes are on the crystal's structure and ground state.", "r²SCAN puts Cu's and Ag's filled d levels too high, so such a compound's gap is typically 0.6 to 1.1 eV too narrow, and can close."], "caution": "Some of these results are doubtful; see the notes after them.", "structure": {"cell": {"a": 4.154, "c": 9.145}, "sites": [["Ba", "1a", 0, 0, 0], ["Ba", "1b", 0.5, 0.5, 0.3496], ["Cu", "2c", 0.5, 0, 0.6883], ["Se", "1a", 0, 0, 0.5295], ["S", "1b", 0.5, 0.5, 0.8239], ["F", "2c", 0.5, 0, 0.1744]], "relaxed_in": "r²SCAN", "starting_structure": "a calculated one from the Open Quantum Materials Database"}, "values": {"lines_allowed_by_symmetry": 14, "strongest_line_cm-1": 97, "strongest_line_percent_of_area": 50, "strongest_line_efficiency_1e-9_per_cm_per_sr": 660, "total_efficiency_1e-9_per_cm_per_sr": 1300, "lines": [{"frequency_cm-1": 32, "symmetry": "E", "area_percent_of_strongest": null, "kinetic_energy_and_motion": "Cu 80%"}, {"frequency_cm-1": 69, "symmetry": "E", "area_percent_of_strongest": "<1", "kinetic_energy_and_motion": "Cu 58%, Ba 34%"}, {"frequency_cm-1": 85, "symmetry": "E", "area_percent_of_strongest": 6, "kinetic_energy_and_motion": "Ba 89%"}, {"frequency_cm-1": 96, "symmetry": "A1", "area_percent_of_strongest": "<1", "kinetic_energy_and_motion": "Ba 43%, Cu 30%, Se 20%"}, {"frequency_cm-1": 97, "symmetry": "B1", "area_percent_of_strongest": 100, "kinetic_energy_and_motion": "Cu 100%"}, {"frequency_cm-1": 124, "symmetry": "E", "area_percent_of_strongest": "<1", "kinetic_energy_and_motion": "Se 57%, Cu 17%, S 15%; stretches Cu–Se"}, {"frequency_cm-1": 130, "symmetry": "A1", "area_percent_of_strongest": 2, "kinetic_energy_and_motion": "Se 40%, Cu 36%, Ba 19%; stretches Cu–Se"}, {"frequency_cm-1": 147, "symmetry": "A1", "area_percent_of_strongest": 5, "kinetic_energy_and_motion": "Ba 76%"}, {"frequency_cm-1": 195, "symmetry": "E", "area_percent_of_strongest": 6, "kinetic_energy_and_motion": "S 70%; stretches Cu–S"}, {"frequency_cm-1": 207, "symmetry": "E", "area_percent_of_strongest": 6, "kinetic_energy_and_motion": "F 87%"}, {"frequency_cm-1": 211, "symmetry": "B1", "area_percent_of_strongest": 32, "kinetic_energy_and_motion": "F 100%"}, {"frequency_cm-1": 222, "symmetry": "A1", "area_percent_of_strongest": 36, "kinetic_energy_and_motion": "S 66%, Se 22%"}, {"frequency_cm-1": 273, "symmetry": "E", "area_percent_of_strongest": 5, "kinetic_energy_and_motion": "F 98%"}, {"frequency_cm-1": 289, "symmetry": "A1", "area_percent_of_strongest": "<1", "kinetic_energy_and_motion": "F 82%"}], "optical_modes_by_where_symmetry_allows_them": {"Raman": "2B1", "Raman and infrared": "5A1 + 7E"}, "mean_electronic_permittivity": 5.25}, "ground_state": {"method": "r²SCAN", "program": "dft", "energy_above_hull_meV_per_atom": 3, "magnetic_order": "none"}, "notes_on_the_results": {"notes": ["Its lines under 50 cm⁻¹ aren't counted among the strongest, in the shares or in the efficiencies. They lie close to the laser's own line, and their areas go nearly as the inverse square of an unsure frequency. As calculated, and in percent of the strongest line above 50 cm⁻¹, the area is 220 at 32 cm⁻¹.", "In the vibration at 97 cm⁻¹, with the largest move of an atom taken as 0.1 Å, the first-order changes of length include −0.05 to +0.05 Å for Cu–S (2.42 Å long) and −0.06 to +0.06 Å for Cu–Se (2.53 Å long).", "With a least direct gap of only 1.79 eV in r²SCAN, the Raman strengths are rough, and in our test a gap of 1.2 eV gave ZnO the wrong strongest line. They grow fast as a gap narrows, so any error in the gap shows in them, and a laser of 2.33 eV that is near the real gap, or above it, gives other strengths, by resonance.", "Polar modes are given at their transverse frequencies, with only the Raman area that is scattered within about 15 cm⁻¹ of those. Their longitudinal and oblique waves scatter at other frequencies, up to 365 cm⁻¹, and are left out of the lines, the total and the shares."]}, "run_times": {"this_property": ["r²SCAN DFPT Γ-point phonons, permittivity and Born charges with their ground state (8 atoms, 100 k-points, further k-points of its own for the field's response): 22 s on 16 vCPUs (AMD EPYC).", "r²SCAN DFPT Raman tensors and χ⁽²⁾ with their ground state (8 atoms, 108 k-points, 500-point k-mesh for the density and further k-points of its own for the field's response): 1.8 min on 16 vCPUs (Intel Xeon).", "Together these used 35 vCPU-minutes."]}}